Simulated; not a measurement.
{"series": "Ions by the loss of NH2 from AlCl₃₋ₙ(NH2)ₙ, in the gas", "what_changes": "the number of Cl ligands that NH2 replaces, n", "about": "These values are gathered from the members' own records, and the series may have further members that aren't given here. A pair of members is compared in the methods that have both. The methods disagree on it if two put it in opposite orders, each by more than any stated margin, and it's otherwise too close to tell if one is within that margin. Signs are counted likewise. A percentage is null where the mean size is within the margin. Agreement between methods doesn't show that they're right.", "quantities": [{"quantity": "the threshold at 0 K of dissociative attachment, with the electron on what is lost, in eV", "methods_and_checks": ["A threshold is the least energy that an electron has to bring for the parts at rest, with no barrier or resonance calculated, and a negative one means that the step gives out energy. Single points in PySCF, in a triple-zeta basis with diffuse functions (quadruple zeta for CCSD(T)), on ωB97X-D3(BJ) structures, with a shared spin–orbit shift and, unless the value is vertical, zero-point energy. A member may never have been made. Each ion has the lowest form that any start reached. Other isomers weren't searched for, and may lie lower. Thresholds of attachment aren't checked against measurements."], "members": [{"member": "e⁻ + AlCl2(NH2) → AlCl2 + NH2⁻", "ωB97M-V": 3.97, "PBE0-D3(BJ)": 3.83, "r²SCAN-D4": 3.79, "B2GP-PLYP-D3(BJ)": 3.89, "CCSD(T)": 3.88}, {"member": "e⁻ + AlCl(NH2)2 → AlCl(NH2) + NH2⁻", "ωB97M-V": 3.99, "PBE0-D3(BJ)": 3.83, "r²SCAN-D4": 3.78, "B2GP-PLYP-D3(BJ)": 3.89, "CCSD(T)": 3.88}, {"member": "e⁻ + Al(NH2)3 → Al(NH2)2 + NH2⁻", "ωB97M-V": 4.03, "PBE0-D3(BJ)": 3.84, "r²SCAN-D4": 3.79, "B2GP-PLYP-D3(BJ)": 3.9, "CCSD(T)": 3.88}], "agreement": {"margin": 0.05, "all methods": {"on_each_member's_sign": {"agree": 3, "disagree": 0}, "on_each_pair's_order": {"agree": 0, "disagree": 0, "too_close_to_tell": 3}}, "PBE0-D3(BJ) against ωB97M-V": {"on_each_member's_sign": {"agree": 3, "disagree": 0}, "on_each_pair's_order": {"agree": 0, "disagree": 0, "too_close_to_tell": 3}, "mean_difference": -0.163, "mean_absolute_difference_as_percent_of_the_mean_size": 4.1, "mean_absolute_difference_in_changes_between_members_as_percent_of_their_mean_size": null}, "r²SCAN-D4 against ωB97M-V": {"on_each_member's_sign": {"agree": 3, "disagree": 0}, "on_each_pair's_order": {"agree": 0, "disagree": 0, "too_close_to_tell": 3}, "mean_difference": -0.21, "mean_absolute_difference_as_percent_of_the_mean_size": 5.3, "mean_absolute_difference_in_changes_between_members_as_percent_of_their_mean_size": null}, "B2GP-PLYP-D3(BJ) against ωB97M-V": {"on_each_member's_sign": {"agree": 3, "disagree": 0}, "on_each_pair's_order": {"agree": 0, "disagree": 0, "too_close_to_tell": 3}, "mean_difference": -0.103, "mean_absolute_difference_as_percent_of_the_mean_size": 2.6, "mean_absolute_difference_in_changes_between_members_as_percent_of_their_mean_size": null}, "CCSD(T) against ωB97M-V": {"on_each_member's_sign": {"agree": 3, "disagree": 0}, "on_each_pair's_order": {"agree": 0, "disagree": 0, "too_close_to_tell": 3}, "mean_difference": -0.117, "mean_absolute_difference_as_percent_of_the_mean_size": 2.9, "mean_absolute_difference_in_changes_between_members_as_percent_of_their_mean_size": null}}}, {"quantity": "the threshold at 0 K of dissociative ionisation, in eV", "methods_and_checks": ["A threshold is the least energy that an electron has to bring for the parts at rest, with no barrier or resonance calculated, and a negative one means that the step gives out energy. Single points in PySCF, in a triple-zeta basis with diffuse functions (quadruple zeta for CCSD(T)), on ωB97X-D3(BJ) structures, with a shared spin–orbit shift and, unless the value is vertical, zero-point energy. A member may never have been made. Each ion has the lowest form that any start reached. Other isomers weren't searched for, and may lie lower. The check that follows covers only the members that are marked as within it. On 16 measured thresholds of dissociative ionisation (of halomethanes, three hydrides and three carbonyls), ωB97M-V is off by a mean of 0.25 eV (2.1%), which passes the limit of 3% that was set beforehand, as do its trends."], "members": [{"member": "e⁻ + AlCl2(NH2) → AlCl2⁺ + NH2 + 2 e⁻", "ωB97M-V": 12.37, "PBE0-D3(BJ)": 12.31, "r²SCAN-D4": 12.28, "B2GP-PLYP-D3(BJ)": 12.35, "CCSD(T)": 12.43}, {"member": "e⁻ + AlCl(NH2)2 → AlCl(NH2)⁺ + NH2 + 2 e⁻", "ωB97M-V": 11.82, "PBE0-D3(BJ)": 11.75, "r²SCAN-D4": 11.74, "B2GP-PLYP-D3(BJ)": 11.81, "CCSD(T)": 11.89}, {"member": "e⁻ + Al(NH2)3 → Al(NH2)2⁺ + NH2 + 2 e⁻", "ωB97M-V": 11.17, "PBE0-D3(BJ)": 11.09, "r²SCAN-D4": 11.09, "B2GP-PLYP-D3(BJ)": 11.16, "CCSD(T)": 11.25}], "agreement": {"margin": 0.05, "all methods": {"on_each_member's_sign": {"agree": 3, "disagree": 0}, "on_each_pair's_order": {"agree": 3, "disagree": 0}}, "PBE0-D3(BJ) against ωB97M-V": {"on_each_member's_sign": {"agree": 3, "disagree": 0}, "on_each_pair's_order": {"agree": 3, "disagree": 0}, "mean_difference": -0.07, "mean_absolute_difference_as_percent_of_the_mean_size": 0.6, "mean_absolute_difference_in_changes_between_members_as_percent_of_their_mean_size": 1.7}, "r²SCAN-D4 against ωB97M-V": {"on_each_member's_sign": {"agree": 3, "disagree": 0}, "on_each_pair's_order": {"agree": 3, "disagree": 0}, "mean_difference": -0.0833, "mean_absolute_difference_as_percent_of_the_mean_size": 0.7, "mean_absolute_difference_in_changes_between_members_as_percent_of_their_mean_size": 0.8}, "B2GP-PLYP-D3(BJ) against ωB97M-V": {"on_each_member's_sign": {"agree": 3, "disagree": 0}, "on_each_pair's_order": {"agree": 3, "disagree": 0}, "mean_difference": -0.0133, "mean_absolute_difference_as_percent_of_the_mean_size": 0.1, "mean_absolute_difference_in_changes_between_members_as_percent_of_their_mean_size": 0.8}, "CCSD(T) against ωB97M-V": {"on_each_member's_sign": {"agree": 3, "disagree": 0}, "on_each_pair's_order": {"agree": 3, "disagree": 0}, "mean_difference": 0.07, "mean_absolute_difference_as_percent_of_the_mean_size": 0.6, "mean_absolute_difference_in_changes_between_members_as_percent_of_their_mean_size": 1.7}}}, {"quantity": "the threshold at 0 K of dissociative attachment, with the electron on what remains, in eV", "methods_and_checks": ["A threshold is the least energy that an electron has to bring for the parts at rest, with no barrier or resonance calculated, and a negative one means that the step gives out energy. Single points in PySCF, in a triple-zeta basis with diffuse functions (quadruple zeta for CCSD(T)), on ωB97X-D3(BJ) structures, with a shared spin–orbit shift and, unless the value is vertical, zero-point energy. A member may never have been made. Each ion has the lowest form that any start reached. Other isomers weren't searched for, and may lie lower. Thresholds of attachment aren't checked against measurements."], "members": [{"member": "e⁻ + AlCl2(NH2) → AlCl2⁻ + NH2", "ωB97M-V": 2.21, "PBE0-D3(BJ)": 2.14, "r²SCAN-D4": 2.24, "B2GP-PLYP-D3(BJ)": 2.29, "CCSD(T)": 2.26}, {"member": "e⁻ + AlCl(NH2)2 → AlCl(NH2)⁻ + NH2", "ωB97M-V": 2.87, "PBE0-D3(BJ)": 2.77, "r²SCAN-D4": 2.82, "B2GP-PLYP-D3(BJ)": 2.92, "CCSD(T)": 2.86}, {"member": "e⁻ + Al(NH2)3 → Al(NH2)2⁻ + NH2", "ωB97M-V": 3.58, "PBE0-D3(BJ)": 3.44, "r²SCAN-D4": 3.45, "B2GP-PLYP-D3(BJ)": 3.6, "CCSD(T)": 3.51}], "agreement": {"margin": 0.05, "all methods": {"on_each_member's_sign": {"agree": 3, "disagree": 0}, "on_each_pair's_order": {"agree": 3, "disagree": 0}}, "PBE0-D3(BJ) against ωB97M-V": {"on_each_member's_sign": {"agree": 3, "disagree": 0}, "on_each_pair's_order": {"agree": 3, "disagree": 0}, "mean_difference": -0.103, "mean_absolute_difference_as_percent_of_the_mean_size": 3.6, "mean_absolute_difference_in_changes_between_members_as_percent_of_their_mean_size": 5.1}, "r²SCAN-D4 against ωB97M-V": {"on_each_member's_sign": {"agree": 3, "disagree": 0}, "on_each_pair's_order": {"agree": 3, "disagree": 0}, "mean_difference": -0.05, "mean_absolute_difference_as_percent_of_the_mean_size": 2.4, "mean_absolute_difference_in_changes_between_members_as_percent_of_their_mean_size": 11.7}, "B2GP-PLYP-D3(BJ) against ωB97M-V": {"on_each_member's_sign": {"agree": 3, "disagree": 0}, "on_each_pair's_order": {"agree": 3, "disagree": 0}, "mean_difference": 0.05, "mean_absolute_difference_as_percent_of_the_mean_size": 1.7, "mean_absolute_difference_in_changes_between_members_as_percent_of_their_mean_size": 4.4}, "CCSD(T) against ωB97M-V": {"on_each_member's_sign": {"agree": 3, "disagree": 0}, "on_each_pair's_order": {"agree": 3, "disagree": 0}, "mean_difference": -0.01, "mean_absolute_difference_as_percent_of_the_mean_size": 1.5, "mean_absolute_difference_in_changes_between_members_as_percent_of_their_mean_size": 8.8}}}]}